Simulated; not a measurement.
{"material": "V₃Si on GaN(10-10)", "family": "contacts to nitride semiconductors", "design": {"semiconductor": "GaN", "face": "(10-10)", "contact": "V3Si"}, "name": "V₃Si on GaN(10-10)", "semiconductor": "GaN", "semiconductor_face": "(10-10)", "contact": "V3Si", "contact_structure": "A15", "contact_space_group": "Pm-3n", "spin": "none, so any magnetic order is left out", "terminating_element": null, "segregated_element": null, "method": "Periodic cells of alternating semiconductor and contact, each with two interfaces and its own orientation of the contact, which takes the strain. The learned potential PET-MAD chose each cell's endings and arrangement. Our DFT code then relaxed all but the semiconductor's middle in r²SCAN (PAW, 480 eV). A barrier joins r²SCAN's Fermi level to the bulk's HSE06 band edges through the electrostatic potential in that middle, with spin–orbit coupling in the valence edge. It and the interface energy are means of the cell's two interfaces. The interface energy is against the bulk semiconductor and the strained contact, whose strain energy is the learned potential's, at the chemical potentials given, which are in the middle of any range that is left free, and against the pure element for any added atoms. That with no reservoir has each cell at the potentials that favour it least, of those that the two crystals allow. A relaxation has settled once its forces are under 0.12 eV/Å and the next step promises under 0.03 eV, or once they are under 0.35 eV/Å and two steps have gained under 0.03 eV.", "check_against_measurements": {"summary": "This method failed its comparison with measurements on such contacts. Against published electron barriers of 13 contacts on GaN and AlN, it was 1.16 eV off (root mean square), though studies of n-type and p-type layers differ by more than that among themselves. Within one study, the difference between two contacts was 1.00 eV off, which is worse than the 0.42 eV of predicting none. AlGaN₂, BN, most compounds and interface energies are unchecked. That comparison came before the search was made to favour stoichiometric faces, and a rerun of most of its cases was still worse than predicting none. The calculated gaps of GaN and AlN are 3.15 and 5.61 eV, against a measured 3.43 (Liu et al., MRS Proceedings) and 6.02 (Physical Review B 82, 075208, 2010). So these values are this method's, and aren't known to be a real contact's.", "properties": {}}, "notes": ["with one cell, the barrier is that of the arrangement found, and another search could give a different one", "every interface is clean and at 0 K; the search lets the outer 3 to 4 Å of each crystal mix, which for a reactive metal can take up most or all of the contact, as that may be only 11 Å thick", "the search is short and can miss the lowest arrangement, and the barriers have no image lowering or band bending", "the k-mesh is shifted to leave out the zone's centre, so states at a band's very edge aren't sampled; a negative barrier means that the Fermi level lies in the band, and its size is rough", "VASP supplied the band edges' small steps from the k-mesh to the true extrema, and the spin–orbit shift", "in choosing the cells, any more or less N than a stoichiometric face has was priced at whichever end of the semiconductor's range of chemical potentials favours it least"], "electron_barrier_eV": 0.62, "hole_barrier_eV": 2.53, "hse06_band_gap_eV": 3.15, "interface_energy_J_per_m2": 1.96, "interface_energy_with_no_reservoir_J_per_m2": 2.0, "values_are": "means over the cells", "cells_without_a_result": 0, "barrier_standard_error_eV": 0.27, "barrier_standard_error_is": "from the 0.27 eV by which such a contact's cells usually scatter", "chemical_potentials_against_the_elements_eV": {"Ga": -0.65, "N": -0.65, "V": -0.34, "Si": -1.01}, "cells": [{"contact_face": "(100)", "contact_strains_percent": [4.7, -3.6], "area_angstrom2": 66.2, "formula": "Ga72N72Si18V55", "electron_barrier_eV": 0.62, "hole_barrier_eV": 2.53, "interface_energy_J_per_m2": 1.96, "rough_electron_barriers_at_the_semiconductors_upper_and_lower_faces_from_the_field_in_its_middle_eV": [0.8, 0.44], "k_mesh": [4, 4, 1], "largest_force_eV_per_angstrom": 0.072, "relaxation_settled": true, "thickest_mixed_layer_angstrom": 0.2, "contact_atoms": 73, "contact_atoms_over_3.6_angstrom_from_the_semiconductors": 44, "structure_from_the_learned_potential": {"lattice_angstrom": [[-6.377, 0.0, 0.0], [-3.188, -10.388, 0.0], [0.444, -4.507, 39.298]], "species": ["V", "V", "V", "Si", "V", "V", "Si", "V", "Si", "V", "V", "V", "V", "V", "N", "N", "N", "N", "Ga", "Ga", "Ga", "Ga", "Ga", "Ga", "Ga", "Ga", "N", "N", "N", "N", "N", "N", "N", "N", "Ga", "Ga", "Ga", "Ga", "Ga", "Ga", "Ga", "N", "Ga", "N", "N", "N", "N", "N", "N", "N", "Ga", "Ga", "Ga", "Ga", "Ga", "N", "Ga", "N", "Ga", "N", "Ga", "N", "Ga", "N", "Ga", "N", "Ga", "N", "Ga", "N", "Ga", "N", "Ga", "N", "Ga", "N", "Ga", "N", "Ga", "N", "Ga", "N", "Ga", "N", "Ga", "N", "Ga", "N", "Ga", "N", "Ga", "N", "Ga", "N", "Ga", "N", "Ga", "N", "Ga", "N", "Ga", "N", "Ga", "N", "Ga", "N", "Ga", "N", "Ga", "N", "Ga", "N", "Ga", "N", "Ga", "N", "Ga", "N", "Ga", "Ga", "Ga", "Ga", "N", "N", "N", "N", "N", "N", "Ga", "Ga", "N", "N", "Ga", "Ga", "Ga", "Ga", "N", "Ga", "N", "Ga", "N", "N", "N", "N", "Ga", "N", "Ga", "N", "Ga", "Ga", "Ga", "Ga", "N", "Ga", "Ga", "N", "N", "V", "N", "V", "V", "V", "V", "V", "Si", "V", "V", "Si", "Si", "V", "V", "V", "V", "V", "V", "V", "V", "V", "Si", "Si", "Si", "V", "V", "V", "V", "V", "V", "V", "V", "V", "Si", "Si", "Si", "V", "V", "V", "V", "V", "V", "V", "V", "V", "Si", "Si", "Si", "V", "V", "V", "V", "V", "V", "V", "V", "V", "Si", "Si", "Si"], "cartesian_positions_angstrom": [[-6.338, -0.688, -14.914], [-3.159, -4.144, -14.903], [-6.348, -7.628, -14.57], [-1.538, -2.409, -14.053], [-2.45, -6.702, -13.867], [-3.884, -8.564, -13.843], [-4.75, -5.86, -13.83], [-5.562, -3.299, -13.836], [-7.952, -9.396, -13.804], [-3.943, -1.551, -13.828], [-7.146, -5.005, -13.714], [-5.558, -10.259, -13.676], [-6.317, -0.622, -12.652], [-3.233, -4.275, -12.607], [-4.46, -0.07, -12.245], [-5.109, -4.736, -12.248], [-1.856, -5.464, -12.155], [-4.494, -9.777, -12.054], [-7.656, -7.506, -11.93], [-5.111, -7.766, -11.925], [-1.82, -2.428, -11.746], [-4.76, -2.459, -11.658], [-4.876, -5.212, -10.227], [-1.654, -5.278, -10.159], [-4.693, -0.013, -10.149], [-4.719, -10.323, -10.131], [-4.792, -7.158, -10.127], [-7.93, -7.227, -10.048], [-1.613, -1.872, -9.957], [-4.795, -1.944, -9.873], [-6.447, -4.567, -9.284], [-3.25, -4.583, -9.285], [-3.109, -9.746, -9.245], [-6.324, -9.744, -9.232], [-3.179, -7.81, -9.211], [-6.352, -7.81, -9.125], [-6.419, -2.615, -9.105], [-3.186, -2.634, -9.081], [-3.214, -5.218, -7.374], [-6.396, -5.202, -7.369], [-6.351, -0.01, -7.359], [-3.191, -7.166, -7.383], [-3.168, -0.016, -7.346], [-6.367, -7.15, -7.335], [-6.39, -1.967, -7.304], [-3.186, -1.967, -7.292], [-1.616, -4.564, -6.471], [-4.8, -4.559, -6.468], [-4.762, -9.75, -6.46], [-7.953, -9.75, -6.455], [-7.973, -7.795, -6.431], [-4.771, -7.796, -6.422], [-4.79, -2.604, -6.399], [-1.598, -2.608, -6.387], [-1.596, -5.197, -4.596], [-7.973, -7.15, -4.609], [-4.784, -5.194, -4.595], [-4.78, -7.148, -4.604], [-7.969, -10.385, -4.59], [-4.784, -1.952, -4.589], [-4.78, -10.384, -4.592], [-1.595, -1.951, -4.582], [-3.188, -7.789, -3.682], [-3.188, -9.746, -3.682], [-6.377, -7.789, -3.682], [-6.377, -9.746, -3.682], [-6.377, -2.595, -3.682], [-6.377, -4.552, -3.682], [-3.188, -2.595, -3.682], [-3.188, -4.552, -3.682], [-6.377, -5.192, -1.841], [-6.377, -7.148, -1.841], [-3.188, -5.192, -1.841], [-3.188, -7.148, -1.841], [-6.377, -10.386, -1.841], [-3.188, -1.955, -1.841], [-3.188, -10.386, -1.841], [-6.377, -1.955, -1.841], [-7.971, -7.789, -0.92], [-7.971, -9.746, -0.92], [-4.783, -7.789, -0.92], [-4.783, -9.746, -0.92], [-4.783, -2.595, -0.92], [-4.783, -4.552, -0.92], [-1.594, -2.595, -0.92], [-1.594, -4.552, -0.92], [-4.783, -5.192, 0.92], [-4.783, -7.148, 0.92], [-1.594, -5.192, 0.92], [-7.971, -7.148, 0.92], [-4.783, -10.386, 0.92], [-1.594, -1.955, 0.92], [-7.971, -10.386, 0.92], [-4.783, -1.955, 0.92], [-6.377, -7.789, 1.841], [-6.377, -9.746, 1.841], [-3.188, -7.789, 1.841], [-3.188, -9.746, 1.841], [-3.188, -2.595, 1.841], [-3.188, -4.552, 1.841], [-6.377, -2.595, 1.841], [-6.377, -4.552, 1.841], [-3.188, -5.192, 3.682], [-3.188, -7.148, 3.682], [-6.377, -5.192, 3.682], [-6.377, -7.148, 3.682], [-3.188, -10.386, 3.682], [-6.377, -1.955, 3.682], [-6.377, -10.386, 3.682], [-3.188, -1.955, 3.682], [-4.782, -7.783, 4.603], [-4.782, -9.737, 4.587], [-7.971, -7.78, 4.607], [-7.97, -9.734, 4.58], [-1.59, -2.6, 4.58], [-1.596, -4.556, 4.618], [-4.785, -2.601, 4.58], [-4.786, -4.557, 4.613], [-4.771, 0.002, 6.385], [-1.586, 0.005, 6.399], [-4.799, -5.198, 6.441], [-7.979, -5.195, 6.449], [-4.788, -1.958, 6.423], [-1.58, -1.956, 6.424], [-4.784, -7.148, 6.48], [-7.971, -7.145, 6.489], [-3.169, -9.73, 7.292], [-6.374, -9.729, 7.297], [-3.181, -2.611, 7.29], [-6.373, -2.606, 7.338], [-3.21, -4.569, 7.38], [-6.387, -4.564, 7.4], [-6.372, -7.783, 7.396], [-3.191, -7.779, 7.402], [-6.32, 0.005, 9.076], [-3.168, -0.013, 9.084], [-3.18, -1.954, 9.095], [-3.231, -5.205, 9.205], [-6.35, -1.948, 9.201], [-6.417, -5.2, 9.234], [-6.363, -7.146, 9.319], [-3.194, -7.147, 9.332], [-4.747, -9.714, 9.907], [-7.919, -9.754, 10.028], [-4.733, -2.611, 10.044], [-1.634, -4.48, 10.08], [-1.611, -2.482, 10.117], [-4.844, -4.574, 10.179], [-7.941, -7.79, 10.233], [-4.791, -7.814, 10.256], [-1.441, -0.046, 11.642], [-4.907, -0.22, 11.745], [-4.291, -2.019, 11.824], [-2.063, -4.663, 11.901], [-4.897, -4.768, 12.088], [-7.92, -7.417, 12.173], [-4.773, -7.977, 12.39], [-2.551, -1.991, 12.645], [-6.92, -2.391, 12.738], [-2.889, -8.585, 12.738], [-5.097, -2.569, 13.648], [-6.664, -7.826, 13.661], [-8.238, -6.197, 13.854], [-0.315, -0.827, 13.925], [-4.291, -6.892, 13.906], [-5.12, -9.522, 13.945], [-3.429, -4.393, 13.977], [-7.476, -3.477, 14.106], [-7.489, -10.294, 14.114], [-5.89, -5.232, 14.807], [-2.756, -1.729, 14.999], [-2.738, -8.62, 15.016], [-3.522, -6.034, 16.225], [-6.726, -2.553, 16.277], [-6.71, -9.472, 16.292], [-5.075, -7.806, 16.168], [-1.908, -4.38, 16.267], [-5.095, -0.91, 16.251], [-7.473, -6.928, 16.163], [-4.337, -3.472, 16.16], [-1.132, -0.01, 16.232], [-2.713, -8.658, 17.394], [-5.907, -5.202, 17.288], [-2.726, -1.754, 17.373], [-3.542, -4.366, 18.525], [-0.348, -0.911, 18.553], [-6.724, -7.823, 18.516], [-8.271, -6.034, 18.522], [-5.076, -2.587, 18.532], [-5.087, -9.5, 18.554], [-4.32, -6.924, 18.522], [-1.122, -3.473, 18.559], [-4.308, -0.02, 18.563], [-2.725, -8.667, 19.703], [-5.897, -5.194, 19.675], [-2.718, -1.744, 19.74], [-3.541, -6.026, 20.848], [-6.729, -2.577, 20.883], [-6.724, -9.511, 20.882], [-5.083, -7.834, 20.848], [-1.896, -4.354, 20.885], [-5.079, -0.913, 20.89], [-7.498, -6.928, 20.835], [-4.305, -3.462, 20.88], [-1.134, -0.029, 20.886], [-2.721, -8.676, 22.005], [-5.904, -5.193, 22.002], [-2.717, -1.747, 22.133], [-3.544, -4.353, 23.229], [-0.355, -0.928, 23.196], [-6.699, -7.849, 23.103], [-8.294, -6.02, 23.11], [-5.08, -2.566, 23.204], [-5.078, -9.514, 23.222], [-4.308, -6.932, 23.17], [-1.146, -3.47, 23.237], [-4.291, -0.012, 23.227]]}, "structure_relaxed_in_r2scan": {"lattice_angstrom": [[-6.377, 0.0, 0.0], [-3.188, -10.388, 0.0], [0.458, -4.509, 39.319]], "species": ["V", "V", "V", "Si", "V", "V", "Si", "V", "Si", "V", "V", "V", "V", "V", "N", "N", "N", "N", "Ga", "Ga", "Ga", "Ga", "Ga", "Ga", "Ga", "Ga", "N", "N", "N", "N", "N", "N", "N", "N", "Ga", "Ga", "Ga", "Ga", "Ga", "Ga", "Ga", "N", "Ga", "N", "N", "N", "N", "N", "N", "N", "Ga", "Ga", "Ga", "Ga", "Ga", "N", "Ga", "N", "Ga", "N", "Ga", "N", "Ga", "N", "Ga", "N", "Ga", "N", "Ga", "N", "Ga", "N", "Ga", "N", "Ga", "N", "Ga", "N", "Ga", "N", "Ga", "N", "Ga", "N", "Ga", "N", "Ga", "N", "Ga", "N", "Ga", "N", "Ga", "N", "Ga", "N", "Ga", "N", "Ga", "N", "Ga", "N", "Ga", "N", "Ga", "N", "Ga", "N", "Ga", "N", "Ga", "N", "Ga", "N", "Ga", "N", "Ga", "N", "Ga", "Ga", "Ga", "Ga", "N", "N", "N", "N", "N", "N", "Ga", "Ga", "N", "N", "Ga", "Ga", "Ga", "Ga", "N", "Ga", "N", "Ga", "N", "N", "N", "N", "Ga", "N", "Ga", "N", "Ga", "Ga", "Ga", "Ga", "N", "Ga", "Ga", "N", "N", "V", "N", "V", "V", "V", "V", "V", "Si", "V", "V", "Si", "Si", "V", "V", "V", "V", "V", "V", "V", "V", "V", "Si", "Si", "Si", "V", "V", "V", "V", "V", "V", "V", "V", "V", "Si", "Si", "Si", "V", "V", "V", "V", "V", "V", "V", "V", "V", "Si", "Si", "Si", "V", "V", "V", "V", "V", "V", "V", "V", "V", "Si", "Si", "Si"], "cartesian_positions_angstrom": [[-6.358, -0.687, -14.918], [-3.154, -4.132, -14.918], [-6.334, -7.611, -14.598], [-1.569, -2.39, -14.072], [-2.442, -6.698, -13.854], [-3.9, -8.532, -13.82], [-4.719, -5.852, -13.838], [-5.558, -3.315, -13.851], [-7.989, -9.369, -13.833], [-3.973, -1.526, -13.844], [-7.1, -5.028, -13.71], [-5.62, -10.218, -13.64], [-6.339, -0.597, -12.658], [-3.188, -4.268, -12.611], [-4.405, -0.046, -12.312], [-5.092, -4.72, -12.235], [-1.838, -5.486, -12.146], [-4.478, -9.733, -12.032], [-7.672, -7.519, -11.908], [-5.142, -7.744, -11.925], [-1.705, -2.446, -11.74], [-4.77, -2.472, -11.682], [-4.87, -5.199, -10.237], [-1.662, -5.249, -10.18], [-4.694, 0.01, -10.195], [-4.71, -10.311, -10.15], [-4.8, -7.138, -10.099], [-7.944, -7.191, -10.0], [-1.611, -1.857, -9.926], [-4.785, -1.924, -9.889], [-6.443, -4.545, -9.274], [-3.251, -4.566, -9.257], [-3.107, -9.733, -9.233], [-6.326, -9.729, -9.232], [-3.19, -7.795, -9.213], [-6.36, -7.79, -9.131], [-6.408, -2.59, -9.112], [-3.182, -2.616, -9.096], [-3.214, -5.208, -7.387], [-6.396, -5.193, -7.391], [-6.35, 0.001, -7.378], [-3.196, -7.156, -7.359], [-3.171, -0.006, -7.374], [-6.369, -7.141, -7.318], [-6.383, -1.955, -7.291], [-3.189, -1.957, -7.283], [-1.613, -4.557, -6.462], [-4.802, -4.554, -6.46], [-4.765, -9.746, -6.458], [-7.952, -9.745, -6.45], [-7.976, -7.788, -6.437], [-4.774, -7.79, -6.425], [-4.788, -2.598, -6.405], [-1.597, -2.599, -6.398], [-1.596, -5.195, -4.608], [-7.973, -7.149, -4.599], [-4.785, -5.194, -4.607], [-4.78, -7.148, -4.592], [-7.969, -10.384, -4.603], [-4.784, -1.952, -4.58], [-4.78, -10.384, -4.605], [-1.594, -1.951, -4.576], [-3.188, -7.789, -3.682], [-3.188, -9.746, -3.682], [-6.377, -7.789, -3.682], [-6.377, -9.746, -3.682], [-6.377, -2.595, -3.682], [-6.377, -4.552, -3.682], [-3.188, -2.595, -3.682], [-3.188, -4.552, -3.682], [-6.377, -5.192, -1.841], [-6.377, -7.148, -1.841], [-3.188, -5.192, -1.841], [-3.188, -7.148, -1.841], [-6.377, -10.386, -1.841], [-3.188, -1.955, -1.841], [-3.188, -10.386, -1.841], [-6.377, -1.955, -1.841], [-7.971, -7.789, -0.92], [-7.971, -9.746, -0.92], [-4.783, -7.789, -0.92], [-4.783, -9.746, -0.92], [-4.783, -2.595, -0.92], [-4.783, -4.552, -0.92], [-1.594, -2.595, -0.92], [-1.594, -4.552, -0.92], [-4.783, -5.192, 0.92], [-4.783, -7.148, 0.92], [-1.594, -5.192, 0.92], [-7.971, -7.148, 0.92], [-4.783, -10.386, 0.92], [-1.594, -1.955, 0.92], [-7.971, -10.386, 0.92], [-4.783, -1.955, 0.92], [-6.377, -7.789, 1.841], [-6.377, -9.746, 1.841], [-3.188, -7.789, 1.841], [-3.188, -9.746, 1.841], [-3.188, -2.595, 1.841], [-3.188, -4.552, 1.841], [-6.377, -2.595, 1.841], [-6.377, -4.552, 1.841], [-3.188, -5.192, 3.682], [-3.188, -7.148, 3.682], [-6.377, -5.192, 3.682], [-6.377, -7.148, 3.682], [-3.188, -10.386, 3.682], [-6.377, -1.955, 3.682], [-6.377, -10.386, 3.682], [-3.188, -1.955, 3.682], [-4.783, -7.786, 4.615], [-4.782, -9.74, 4.579], [-7.971, -7.782, 4.621], [-7.97, -9.735, 4.572], [-1.59, -2.601, 4.592], [-1.597, -4.558, 4.607], [-4.787, -2.602, 4.588], [-4.786, -4.558, 4.597], [-4.774, 0.001, 6.396], [-1.59, 0.004, 6.41], [-4.803, -5.199, 6.442], [-7.985, -5.195, 6.459], [-4.796, -1.957, 6.406], [-1.585, -1.956, 6.417], [-4.784, -7.151, 6.469], [-7.972, -7.147, 6.482], [-3.173, -9.73, 7.286], [-6.376, -9.729, 7.291], [-3.191, -2.611, 7.3], [-6.379, -2.604, 7.357], [-3.22, -4.569, 7.363], [-6.388, -4.562, 7.373], [-6.371, -7.786, 7.411], [-3.195, -7.78, 7.417], [-6.331, 0.006, 9.092], [-3.179, -0.015, 9.104], [-3.208, -1.95, 9.075], [-3.249, -5.195, 9.217], [-6.353, -1.947, 9.188], [-6.422, -5.191, 9.232], [-6.357, -7.142, 9.298], [-3.196, -7.142, 9.307], [-4.758, -9.713, 9.916], [-7.935, -9.738, 10.022], [-4.739, -2.624, 10.064], [-1.643, -4.477, 10.034], [-1.637, -2.449, 10.155], [-4.861, -4.581, 10.187], [-7.94, -7.776, 10.219], [-4.784, -7.824, 10.272], [-1.393, -0.132, 11.644], [-4.888, -0.222, 11.761], [-4.282, -2.015, 11.826], [-2.034, -4.656, 11.869], [-5.013, -4.845, 12.152], [-7.905, -7.373, 12.15], [-4.753, -7.961, 12.396], [-2.524, -2.087, 12.637], [-6.875, -2.431, 12.812], [-2.832, -8.568, 12.712], [-5.049, -2.548, 13.653], [-6.624, -7.803, 13.666], [-8.182, -6.141, 13.834], [-0.313, -0.837, 13.971], [-4.234, -6.895, 13.916], [-5.05, -9.458, 13.96], [-3.392, -4.37, 13.94], [-7.446, -3.496, 14.136], [-7.464, -10.241, 14.109], [-5.864, -5.254, 14.808], [-2.714, -1.671, 14.978], [-2.721, -8.619, 15.031], [-3.509, -6.022, 16.245], [-6.723, -2.525, 16.31], [-6.701, -9.439, 16.289], [-5.042, -7.781, 16.144], [-1.881, -4.381, 16.255], [-5.078, -0.905, 16.22], [-7.457, -6.922, 16.165], [-4.318, -3.464, 16.176], [-1.111, 0.027, 16.262], [-2.698, -8.643, 17.4], [-5.889, -5.194, 17.309], [-2.696, -1.733, 17.365], [-3.547, -4.357, 18.537], [-0.357, -0.916, 18.55], [-6.717, -7.83, 18.508], [-8.237, -6.018, 18.526], [-5.061, -2.565, 18.54], [-5.071, -9.468, 18.572], [-4.302, -6.911, 18.542], [-1.116, -3.472, 18.58], [-4.299, -0.009, 18.573], [-2.709, -8.663, 19.73], [-5.885, -5.18, 19.72], [-2.715, -1.73, 19.735], [-3.548, -5.999, 20.882], [-6.737, -2.552, 20.896], [-6.733, -9.482, 20.905], [-5.051, -7.849, 20.872], [-1.867, -4.371, 20.903], [-5.051, -0.921, 20.899], [-7.487, -6.922, 20.836], [-4.294, -3.45, 20.886], [-1.125, -0.025, 20.896], [-2.727, -8.666, 22.016], [-5.89, -5.181, 22.02], [-2.71, -1.735, 22.115], [-3.549, -4.344, 23.257], [-0.344, -0.909, 23.212], [-6.699, -7.847, 23.134], [-8.287, -6.005, 23.135], [-5.08, -2.566, 23.214], [-5.059, -9.507, 23.252], [-4.302, -6.926, 23.185], [-1.147, -3.458, 23.244], [-4.275, -0.004, 23.225]]}}], "run_times": ["structure search with the learned potential PET-MAD (217 atoms): 1,456 s on 16 vCPUs (AMD EPYC).", "r²SCAN relaxation in our DFT code (217 atoms): 329 s on 16 vCPUs (AMD EPYC).", "r²SCAN single point in our DFT code (217 atoms): 1,078 s on 60 vCPUs (AMD EPYC)."]}